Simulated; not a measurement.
{"formula": "Nb3SIBr3Cl3", "space_group": "P3m1", "property": "spin–orbit splittings at the band edges", "method": {"name": "r²SCAN with spin–orbit coupling", "program": "dft", "known_error": "In our tests on 11 semiconductors with no atom heavier than tellurium, r²SCAN's split-off energies were typically 5% under the measured ones (in Carrier and Wei, arXiv:cond-mat/0403409), while its gaps are usually too narrow, and its spin splittings have had only one test against measurement (Sakano et al., arXiv:1205.3005)."}, "notes": ["The bands, and so the gap, were made self-consistent with spin–orbit coupling, with no atom moved.", "Coordinates of k are in the reciprocal axes of the conventional cell."], "caution": "Some of these results are doubtful; see the notes after them.", "values": {"r²SCAN_gap_without_the_coupling_eV": 1.01, "r²SCAN_gap_with_the_coupling_eV": 1.0, "valence_top_at": "near k = (0.37, 0, 0.13)", "conduction_bottom_at": "M", "valence_spin_splitting_meV": 16, "valence_spin_splitting_coefficient_α_eV_Å": 0.07, "conduction_spin_splitting_meV": 0, "conduction_spin_splitting_coefficient_α_eV_Å": "under 0.05"}, "structure": {"cell": {"a": 7.111, "c": 6.285}, "sites": [["Nb", "3d", 0.133, 0.867, 0], ["S", "1a", 0, 0, 0.2793], ["I", "1b", "1/3", "2/3", 0.738], ["Br", "3d", 0.5026, 0.4974, 0.2249], ["Cl", "3d", 0.8373, 0.1627, 0.7525]], "relaxed_in": "r²SCAN+rVV10", "starting_structure": "a calculated one from the Open Quantum Materials Database"}, "ground_state": {"method": "r²SCAN+rVV10", "program": "dft", "energy_above_hull_meV_per_atom": 0, "magnetic_order": "none"}, "notes_on_the_results": {"notes": ["r²SCAN's gap with the coupling, 1.00 eV, is well under HSE06's with spin–orbit coupling, 1.67, which can make the spin splittings many times too large.", "Without the coupling, neither edge is a threefold level that lies clear of the other bands, so no split-off energy is given.", "Spins at the valence edge: the band's two branches lie 16 meV apart. The edge lies 0.179 Å⁻¹ from M, where time reversal makes them meet, and 9.6 meV higher than the band there. Near M they part by 2αk, with a linear coefficient α of 0.07 eV Å along [0 1 0], 0.05 roughly along [2 1 −3], and next to nothing at right angles to both. The spins turn the opposite way to k as k goes round the point, in Dresselhaus's pattern. Their component along any one axis makes up at most 66% of their squared length, with each direction of k weighted by its splitting squared. Rashba's pattern makes up 8% of the spins' squared length, with the same weights.", "Spins at the conduction edge: the band's two branches lie within 1 meV of each other. Near M they have no splitting that is linear in k, or one with a coefficient under 0.05 eV Å. The fit gives about 0.038, which is too small to be resolved here.", "The remaining notes are on the crystal's structure and ground state.", "At its size, the gap in r²SCAN+rVV10 is typically 20 to 40% too narrow, by our tests, and can be under half the real one."]}, "run_times": {"this_property": ["r²SCAN single point, 2 runs (11 atoms): 9 s (48 k-points) and 16 s (162 k-points) on 4 vCPUs.", "r²SCAN single point with band energies, 3 runs (11 atoms, 48 k-points): from 17 s (bands at 30 k-points) to 28 s (bands at 56 k-points) on 4 vCPUs, summing to 62 s.", "r²SCAN+SOC single point with band energies (11 atoms, 48 k-points, with a search for the band edges over many further k-points): 22 s on 16 vCPUs (AMD EPYC).", "Together these used 12 vCPU-minutes."]}}